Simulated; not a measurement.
{"series": "on hydroxylated monoclinic HfO₂(-111), with 2.3 terminal OH and 2.3 bridging OH per nm²: first HfL₄ binds at O–H and loses L as HL; and in this step O₃ enters a C–H bond of the grafted group's L", "what_changes": "the ligand L", "about": "These values are gathered from the members' own records, and the series may have further members that aren't given here. A pair of members is compared in the methods that have both. The methods disagree on it if two put it in opposite orders, each by more than any stated margin, and it's otherwise too close to tell if one is within that margin. Signs are counted likewise. A percentage is null where the mean size is within the margin. Agreement between methods doesn't show that they're right.", "quantities": [{"quantity": "the adsorption energy, in eV", "methods_and_checks": ["Plane-wave PAW DFT on slabs in the DFT code, with no zero-point terms. A learned potential proposed the structures, r²SCAN+rVV10 converged them, and any other method is a single point on those. This sort of step hasn't been checked against measurements. Where 17 of our saddles' energies from the gas were set against experiments, mostly for small molecules on silicon and metals, r²SCAN+rVV10 was off by 0.38 eV on average (70% of their mean size), and too low in 16. On the same structures the error was 0.30 eV (55%) in rev-vdW-DF2, 0.28 eV (51%) in RPBE. RPBE has no dispersion term, so can put a state that dispersion binds, as it does a large adsorbed molecule, far too high. The methods' agreement is therefore also counted without it."], "members": [{"member": "NEtMe", "note": "Its own record lists a doubt. Its barrier is out of a deeper well, in which a bond has already changed. In its adsorbed state the surface is already a radical, so the gas has begun to react.", "r²SCAN+rVV10": -1.76, "HSE06-D3(BJ)": -1.33, "rev-vdW-DF2": -1.34, "RPBE": -0.6}, {"member": "NMe₂", "note": "Its own record lists a doubt. In its adsorbed state the surface is already a radical, so the gas has begun to react.", "r²SCAN+rVV10": -1.76, "HSE06-D3(BJ)": -1.26, "rev-vdW-DF2": -1.37, "RPBE": -0.61}], "agreement": {"margin": 0.03, "all methods but RPBE": {"on_each_member's_sign": {"agree": 2, "disagree": 0}, "on_each_pair's_order": {"agree": 0, "disagree": 0, "too_close_to_tell": 1}}, "all methods": {"on_each_member's_sign": {"agree": 2, "disagree": 0}, "on_each_pair's_order": {"agree": 0, "disagree": 0, "too_close_to_tell": 1}}, "HSE06-D3(BJ) against r²SCAN+rVV10": {"on_each_member's_sign": {"agree": 2, "disagree": 0}, "on_each_pair's_order": {"agree": 0, "disagree": 0, "too_close_to_tell": 1}, "mean_difference": 0.465, "mean_absolute_difference_as_percent_of_the_mean_size": 26.4, "mean_absolute_difference_in_changes_between_members_as_percent_of_their_mean_size": null}, "rev-vdW-DF2 against r²SCAN+rVV10": {"on_each_member's_sign": {"agree": 2, "disagree": 0}, "on_each_pair's_order": {"agree": 0, "disagree": 0, "too_close_to_tell": 1}, "mean_difference": 0.405, "mean_absolute_difference_as_percent_of_the_mean_size": 23.0, "mean_absolute_difference_in_changes_between_members_as_percent_of_their_mean_size": null}, "RPBE against r²SCAN+rVV10": {"on_each_member's_sign": {"agree": 2, "disagree": 0}, "on_each_pair's_order": {"agree": 0, "disagree": 0, "too_close_to_tell": 1}, "mean_difference": 1.16, "mean_absolute_difference_as_percent_of_the_mean_size": 65.6, "mean_absolute_difference_in_changes_between_members_as_percent_of_their_mean_size": null}}}, {"quantity": "the reaction energy, in eV", "methods_and_checks": ["Plane-wave PAW DFT on slabs in the DFT code, with no zero-point terms. A learned potential proposed the structures, r²SCAN+rVV10 converged them, and any other method is a single point on those. This sort of step hasn't been checked against measurements. Where 17 of our saddles' energies from the gas were set against experiments, mostly for small molecules on silicon and metals, r²SCAN+rVV10 was off by 0.38 eV on average (70% of their mean size), and too low in 16. On the same structures the error was 0.30 eV (55%) in rev-vdW-DF2, 0.28 eV (51%) in RPBE. RPBE has no dispersion term, so can put a state that dispersion binds, as it does a large adsorbed molecule, far too high. The methods' agreement is therefore also counted without it."], "members": [{"member": "NEtMe", "note": "Its own record lists a doubt. Its barrier is out of a deeper well, in which a bond has already changed.", "r²SCAN+rVV10": -3.13, "HSE06-D3(BJ)": -2.92, "rev-vdW-DF2": -2.71, "RPBE": -1.61}, {"member": "NMe₂", "note": "Its own record lists a doubt.", "r²SCAN+rVV10": -2.9, "HSE06-D3(BJ)": -2.79, "rev-vdW-DF2": -2.52, "RPBE": -1.59, "ωB97M-V": -3.08}], "agreement": {"margin": 0.03, "all methods but RPBE": {"on_each_member's_sign": {"agree": 2, "disagree": 0}, "on_each_pair's_order": {"agree": 1, "disagree": 0}}, "all methods": {"on_each_member's_sign": {"agree": 2, "disagree": 0}, "on_each_pair's_order": {"agree": 0, "disagree": 0, "too_close_to_tell": 1}}, "HSE06-D3(BJ) against r²SCAN+rVV10": {"on_each_member's_sign": {"agree": 2, "disagree": 0}, "on_each_pair's_order": {"agree": 1, "disagree": 0}, "mean_difference": 0.16, "mean_absolute_difference_as_percent_of_the_mean_size": 5.3, "mean_absolute_difference_in_changes_between_members_as_percent_of_their_mean_size": 43.5}, "rev-vdW-DF2 against r²SCAN+rVV10": {"on_each_member's_sign": {"agree": 2, "disagree": 0}, "on_each_pair's_order": {"agree": 1, "disagree": 0}, "mean_difference": 0.4, "mean_absolute_difference_as_percent_of_the_mean_size": 13.3, "mean_absolute_difference_in_changes_between_members_as_percent_of_their_mean_size": 17.4}, "RPBE against r²SCAN+rVV10": {"on_each_member's_sign": {"agree": 2, "disagree": 0}, "on_each_pair's_order": {"agree": 0, "disagree": 0, "too_close_to_tell": 1}, "mean_difference": 1.41, "mean_absolute_difference_as_percent_of_the_mean_size": 46.9, "mean_absolute_difference_in_changes_between_members_as_percent_of_their_mean_size": 91.3}}}]}